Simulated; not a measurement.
{"formula": "SrPdCuP2", "space_group": "I-4m2", "property": "electric field gradients and quadrupole couplings", "method": {"name": "r²SCAN", "program": "dft", "known_error": "In our tests on 74 crystals, 83 quadrupole couplings of various elements lay typically 10% from the measured ones, and within 25% four times in five, though small ones can be far off."}, "notes": ["The gradients are for atoms at rest. Vzz is the tensor's principal value of largest size. A coupling is the size of eQVzz/h, for the isotope's tabulated quadrupole moment Q (Stone, IAEA, INDC(NDS)-0833, 2021)."], "caution": "Some of these results are doubtful; see the notes after them.", "values": {"sites": {"Sr": {"Vzz_1e21_V_per_m2": -0.78, "asymmetry": 0.0, "isotope": "87Sr", "quadrupole_coupling_size_MHz": 5.74, "highest_NQR_line_MHz": 0.957}, "Pd": {"Vzz_1e21_V_per_m2": null}, "Cu": {"Vzz_1e21_V_per_m2": 0.44, "asymmetry": 0.0, "Vzz_axis": "along c", "isotope": "63Cu", "quadrupole_coupling_size_MHz": 2.35, "highest_NQR_line_MHz": 1.18}, "P": {"Vzz_1e21_V_per_m2": 7.38, "asymmetry": 0.06}}}, "structure": {"cell": {"a": 4.167, "c": 9.861}, "sites": [["Sr", "2a", 0, 0, 0], ["Pd", "2c", 0, 0.5, 0.25], ["Cu", "2d", 0, 0.5, 0.75], ["P", "4e", 0, 0, 0.3839]], "relaxed_in": "r²SCAN", "starting_structure": "a calculated one from the Alexandria database"}, "ground_state": {"method": "r²SCAN", "program": "dft", "energy_above_hull_meV_per_atom": 6, "magnetic_order": "none"}, "notes_on_the_results": {"notes": ["In 10²¹ V/m², Vzz comes out as +0.31 (asymmetry 0.00) at Pd. That isn't given as a value, since it's what is left of large parts that cancel, on which our codes have disagreed.", "By Löwdin's projections, Cu's d orbitals hold 9.74 electrons, and dxy + dx²−y² − (dxz + dyz)/2 − dz² is +0.02, with z along the axis of Vzz. These counts move charge from anions to cations, so they compare only between sites with like neighbours, and to about 0.03 electron. A positive imbalance makes Vzz more positive, but uneven p orbitals, which aren't counted, often outweigh it.", "At Sr and P, a coarser mesh of k-points may change the gradient by up to a quarter, or by 0.04 × 10²¹ V/m² where it is small."]}, "run_times": {"this_property": ["r²SCAN single point with electric field gradients, 2 runs (5 atoms): 23 s (2,025 k-points) and 42 s (4,800 k-points) on 4 vCPUs (AMD EPYC).", "r²SCAN single point (5 atoms, 1,125 k-points): 20 s on 4 vCPUs (AMD EPYC).", "Together these used 5.7 vCPU-minutes."]}}